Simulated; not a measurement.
{"material": "amorphous Hf₀.₉Al₀.₁O₁.₉₅ on 4H-SiC", "family": "amorphous insulators on GaN and silicon carbide", "design": {"channel": "4H-SiC", "host": "Hf", "guest": "Al", "share": 0.1, "nitrogen": 0}, "what": "one periodic stack of amorphous Hf₀.₉Al₀.₁O₁.₉₅ and 4H-SiC(0001), with two interfaces", "formula": "Al4Hf31C120H24O80Si120", "method": "Quenched from the melt with the learned potential PET-MAD, and partly relaxed in r²SCAN with the channel's inner planes held. The barriers use this stack's line-up, HSE06 edges for the channel, and dielectric-dependent PBE0 edges for the vibrating glass. The channel is two mirrored halves, whose backs are capped with hydrogen and face each other across a gap.", "check_against_measurements": {"summary": "Barriers for holes were compared with 18 photoemission values from three groups, mostly of simple oxides on GaN. A change of insulator within one group's values was 0.63 eV off, against 1.03 eV for predicting no change, but among the metal oxides alone it was hardly better than predicting no change. Barriers for electrons failed the same check (1.6 eV off, no better than no change), and oxynitrides, the interface's own dipole and the other properties are unchecked.", "properties": {"barrier for holes": {"bar": "missed, with an error in a change of 0.63 eV, where 0.5 was allowed and predicting no change gives 1.03", "least_change_taken_as_resolved": "0.65 eV"}}, "failed": {"barrier for electrons": "an error in a change of 1.63 eV, against a bar of 0.50 and 1.60 for predicting no change"}}, "known_limit": "Against 12 measured cases on GaN and SiC, ten of this method's conduction edges were within about 0.8 eV, as often high as low. MgO's was about 3 eV too low, and that of an oxide of Al and Ti 1.5 eV too high. So a change in the barrier for electrons between insulators was no better than predicting none.", "caveats": ["By our own rule, a cell is partly crystallised if its cations' strongest Bragg peak is over half a perfect crystal's. Glassy ones have 0.15 to 0.4 of it, and some lie between.", "The hybrid's gaps of these glasses can miss those of real films by about 2 eV either way. Silica's is 9.9 eV against a measured 8.9 (Afanas'ev and Stesmans, 2000), and MgO's barriers on GaN are 2.3 eV for holes and 0.1 for electrons, against a measured 1.2 and 2.8 (Supardan and colleagues, 2019)."], "against_photoemission": "This very pair wasn't compared. In the check's HfO₂ on 4H-SiC, the insulator's conduction edge over the channel's valence edge is 0.23 eV above one group's measured value, and the barrier for holes is 0.57 eV above one group's measured value. This design may miss by another amount.", "quench_ps": 13.8, "partly_crystallised": false, "strongest_bragg_peak_of_the_cations": 0.241, "barriers_ev": {"electrons": 0.427, "holes": 2.504}, "r2scan_gap_at_one_k_point_ev": 2.79, "largest_force_left_ev_angstrom": 0.055, "structure_from_learned_potential": {"lattice_angstrom": [[9.228, 5.328, 0.0], [-9.228, 5.328, 0.0], [0.0, 0.0, 45.807]], "sites_fractional": [["Si", 0.9998, 0.5061, 0.5991], ["Si", 0.1647, 0.8385, 0.5979], ["Si", 0.9965, 0.0068, 0.6003], ["Si", 0.1625, 0.3353, 0.5993], ["Si", 0.3268, 0.6671, 0.5979], ["Si", 0.3378, 0.1725, 0.6007], ["Si", 0.4986, 0.5049, 0.5976], ["Si", 0.6634, 0.8385, 0.598], ["Si", 0.4973, 0.0028, 0.5961], ["Si", 0.6653, 0.3383, 0.5987], ["Si", 0.8322, 0.6722, 0.5979], ["Si", 0.8271, 0.1693, 0.5979], ["C", 0.1646, 0.6709, 0.5839], ["C", 0.3312, 0.0051, 0.5847], ["C", 0.1676, 0.1705, 0.5866], ["C", 0.3294, 0.5007, 0.5851], ["C", 0.4957, 0.8331, 0.5842], ["C", 0.4991, 0.3384, 0.5849], ["C", 0.6643, 0.6712, 0.5844], ["C", 0.8305, 0.0034, 0.5846], ["C", 0.6642, 0.1714, 0.5839], ["C", 0.8328, 0.5042, 0.5851], ["C", 0.9984, 0.8402, 0.5853], ["C", 0.9978, 0.3364, 0.5854], ["Si", 0.1663, 0.6674, 0.5432], ["Si", 0.3326, 0.0012, 0.5434], ["Si", 0.167, 0.1672, 0.5443], ["Si", 0.3322, 0.4995, 0.5434], ["Si", 0.4991, 0.8328, 0.5431], ["Si", 0.4996, 0.3339, 0.5436], ["Si", 0.6663, 0.6674, 0.5432], ["Si", 0.833, 0.0003, 0.5435], ["Si", 0.6665, 0.1678, 0.5431], ["Si", 0.8334, 0.5006, 0.5437], ["Si", 0.9997, 0.8349, 0.5437], ["Si", 0.9998, 0.3339, 0.5437], ["C", 0.1667, 0.5, 0.5297], ["C", 0.3333, 0.8333, 0.5297], ["C", 0.1667, 1.0, 0.5297], ["C", 0.3333, 0.3333, 0.5297], ["C", 0.5, 0.6667, 0.5297], ["C", 0.5, 0.1667, 0.5297], ["C", 0.6667, 0.5, 0.5297], ["C", 0.8333, 0.8333, 0.5297], ["C", 0.6667, 1.0, 0.5297], ["C", 0.8333, 0.3333, 0.5297], ["C", 0.0, 0.6667, 0.5297], ["C", 0.0, 0.1667, 0.5297], ["Si", 0.1667, 0.5, 0.4883], ["Si", 0.3333, 0.8333, 0.4883], ["Si", 0.1667, 1.0, 0.4883], ["Si", 0.3333, 0.3333, 0.4883], ["Si", 0.5, 0.6667, 0.4883], ["Si", 0.5, 0.1667, 0.4883], ["Si", 0.6667, 0.5, 0.4883], ["Si", 0.8333, 0.8333, 0.4883], ["Si", 0.6667, 1.0, 0.4883], ["Si", 0.8333, 0.3333, 0.4883], ["Si", 0.0, 0.6667, 0.4883], ["Si", 0.0, 0.1667, 0.4883], ["C", 0.1667, 0.6667, 0.4745], ["C", 0.3333, 0.0, 0.4745], ["C", 0.1667, 0.1667, 0.4745], ["C", 0.3333, 0.5, 0.4745], ["C", 0.5, 0.8333, 0.4745], ["C", 0.5, 0.3333, 0.4745], ["C", 0.6667, 0.6667, 0.4745], ["C", 0.8333, 0.0, 0.4745], ["C", 0.6667, 0.1667, 0.4745], ["C", 0.8333, 0.5, 0.4745], ["C", 0.0, 0.8333, 0.4745], ["C", 0.0, 0.3333, 0.4745], ["Si", 0.1667, 0.6667, 0.4333], ["Si", 0.3333, 0.0, 0.4333], ["Si", 0.1667, 0.1667, 0.4333], ["Si", 0.3333, 0.5, 0.4333], ["Si", 0.5, 0.8333, 0.4333], ["Si", 0.5, 0.3333, 0.4333], ["Si", 0.6667, 0.6667, 0.4333], ["Si", 0.8333, 0.0, 0.4333], ["Si", 0.6667, 0.1667, 0.4333], ["Si", 0.8333, 0.5, 0.4333], ["Si", 0.0, 0.8333, 0.4333], ["Si", 0.0, 0.3333, 0.4333], ["C", 1.0, 0.5, 0.4197], ["C", 0.1667, 0.8333, 0.4197], ["C", 0.0, 0.0, 0.4197], ["C", 0.1667, 0.3333, 0.4197], ["C", 0.3333, 0.6667, 0.4197], ["C", 0.3333, 0.1667, 0.4197], ["C", 0.5, 0.5, 0.4197], ["C", 0.6667, 0.8333, 0.4197], ["C", 0.5, 1.0, 0.4197], ["C", 0.6667, 0.3333, 0.4197], ["C", 0.8333, 0.6667, 0.4197], ["C", 0.8333, 0.1667, 0.4197], ["Si", 1.0, 0.5, 0.3784], ["Si", 0.1667, 0.8333, 0.3784], ["Si", 0.0, 0.0, 0.3784], ["Si", 0.1667, 0.3333, 0.3784], ["Si", 0.3333, 0.6667, 0.3784], ["Si", 0.3333, 0.1667, 0.3784], ["Si", 0.5, 0.5, 0.3784], ["Si", 0.6667, 0.8333, 0.3784], ["Si", 0.5, 1.0, 0.3784], ["Si", 0.6667, 0.3333, 0.3784], ["Si", 0.8333, 0.6667, 0.3784], ["Si", 0.8333, 0.1667, 0.3784], ["C", 0.1667, 0.6667, 0.3646], ["C", 0.3333, 0.0, 0.3646], ["C", 0.1667, 0.1667, 0.3646], ["C", 0.3333, 0.5, 0.3646], ["C", 0.5, 0.8333, 0.3646], ["C", 0.5, 0.3333, 0.3646], ["C", 0.6667, 0.6667, 0.3646], ["C", 0.8333, 0.0, 0.3646], ["C", 0.6667, 0.1667, 0.3646], ["C", 0.8333, 0.5, 0.3646], ["C", 0.0, 0.8333, 0.3646], ["C", 0.0, 0.3333, 0.3646], ["H", 0.1667, 0.6667, 0.3413], ["H", 0.3333, 0.0, 0.3413], ["H", 0.1667, 0.1667, 0.3413], ["H", 0.3333, 0.5, 0.3413], ["H", 0.5, 0.8333, 0.3413], ["H", 0.5, 0.3333, 0.3413], ["H", 0.6667, 0.6667, 0.3413], ["H", 0.8333, 0.0, 0.3413], ["H", 0.6667, 0.1667, 0.3413], ["H", 0.8333, 0.5, 0.3413], ["H", 0.0, 0.8333, 0.3413], ["H", 0.0, 0.3333, 0.3413], ["Si", 0.9995, 0.4987, 0.9999], ["Si", 0.1674, 0.8342, 0.9977], ["Si", 0.003, 0.0046, 0.9989], ["Si", 0.171, 0.337, 0.9988], ["Si", 0.333, 0.6679, 0.9993], ["Si", 0.3385, 0.1696, 0.9981], ["Si", 0.5017, 0.5049, 0.0013], ["Si", 0.6716, 0.8361, 0.9989], ["Si", 0.5055, 0.0023, 0.9991], ["Si", 0.6712, 0.3371, 0.001], ["Si", 0.8348, 0.6717, 0.0006], ["Si", 0.8371, 0.166, 0.003], ["C", 0.1666, 0.6679, 0.0128], ["C", 0.3361, 0.0015, 0.0119], ["C", 0.1711, 0.17, 0.0122], ["C", 0.3337, 0.5019, 0.0136], ["C", 0.5025, 0.834, 0.0127], ["C", 0.5026, 0.336, 0.0136], ["C", 0.6677, 0.6698, 0.0141], ["C", 0.8359, 0.9989, 0.0147], ["C", 0.6697, 0.1694, 0.0141], ["C", 0.8358, 0.5039, 0.0139], ["C", 0.0037, 0.8381, 0.0131], ["C", 0.0046, 0.3349, 0.0141], ["Si", 0.1666, 0.6672, 0.0544], ["Si", 0.3335, 0.0001, 0.054], ["Si", 0.1674, 0.1672, 0.0542], ["Si", 0.3329, 0.5001, 0.0549], ["Si", 0.5005, 0.8333, 0.0544], ["Si", 0.5002, 0.3335, 0.0549], ["Si", 0.6668, 0.6676, 0.0551], ["Si", 0.8337, 0.999, 0.0553], ["Si", 0.6666, 0.1669, 0.0552], ["Si", 0.8339, 0.5009, 0.055], ["Si", 0.001, 0.8345, 0.0545], ["Si", 0.0015, 0.334, 0.0551], ["C", 0.1667, 0.5, 0.0686], ["C", 0.3333, 0.8333, 0.0686], ["C", 0.1667, 1.0, 0.0686], ["C", 0.3333, 0.3333, 0.0686], ["C", 0.5, 0.6667, 0.0686], ["C", 0.5, 0.1667, 0.0686], ["C", 0.6667, 0.5, 0.0686], ["C", 0.8333, 0.8333, 0.0686], ["C", 0.6667, 1.0, 0.0686], ["C", 0.8333, 0.3333, 0.0686], ["C", 0.0, 0.6667, 0.0686], ["C", 0.0, 0.1667, 0.0686], ["Si", 0.1667, 0.5, 0.1099], ["Si", 0.3333, 0.8333, 0.1099], ["Si", 0.1667, 1.0, 0.1099], ["Si", 0.3333, 0.3333, 0.1099], ["Si", 0.5, 0.6667, 0.1099], ["Si", 0.5, 0.1667, 0.1099], ["Si", 0.6667, 0.5, 0.1099], ["Si", 0.8333, 0.8333, 0.1099], ["Si", 0.6667, 1.0, 0.1099], ["Si", 0.8333, 0.3333, 0.1099], ["Si", 0.0, 0.6667, 0.1099], ["Si", 0.0, 0.1667, 0.1099], ["C", 0.1667, 0.6667, 0.1237], ["C", 0.3333, 0.0, 0.1237], ["C", 0.1667, 0.1667, 0.1237], ["C", 0.3333, 0.5, 0.1237], ["C", 0.5, 0.8333, 0.1237], ["C", 0.5, 0.3333, 0.1237], ["C", 0.6667, 0.6667, 0.1237], ["C", 0.8333, 0.0, 0.1237], ["C", 0.6667, 0.1667, 0.1237], ["C", 0.8333, 0.5, 0.1237], ["C", 0.0, 0.8333, 0.1237], ["C", 0.0, 0.3333, 0.1237], ["Si", 0.1667, 0.6667, 0.1649], ["Si", 0.3333, 0.0, 0.1649], ["Si", 0.1667, 0.1667, 0.1649], ["Si", 0.3333, 0.5, 0.1649], ["Si", 0.5, 0.8333, 0.1649], ["Si", 0.5, 0.3333, 0.1649], ["Si", 0.6667, 0.6667, 0.1649], ["Si", 0.8333, 0.0, 0.1649], ["Si", 0.6667, 0.1667, 0.1649], ["Si", 0.8333, 0.5, 0.1649], ["Si", 0.0, 0.8333, 0.1649], ["Si", 0.0, 0.3333, 0.1649], ["C", 1.0, 0.5, 0.1785], ["C", 0.1667, 0.8333, 0.1785], ["C", 0.0, 0.0, 0.1785], ["C", 0.1667, 0.3333, 0.1785], ["C", 0.3333, 0.6667, 0.1785], ["C", 0.3333, 0.1667, 0.1785], ["C", 0.5, 0.5, 0.1785], ["C", 0.6667, 0.8333, 0.1785], ["C", 0.5, 1.0, 0.1785], ["C", 0.6667, 0.3333, 0.1785], ["C", 0.8333, 0.6667, 0.1785], ["C", 0.8333, 0.1667, 0.1785], ["Si", 1.0, 0.5, 0.2199], ["Si", 0.1667, 0.8333, 0.2199], ["Si", 0.0, 0.0, 0.2199], ["Si", 0.1667, 0.3333, 0.2199], ["Si", 0.3333, 0.6667, 0.2199], ["Si", 0.3333, 0.1667, 0.2199], ["Si", 0.5, 0.5, 0.2199], ["Si", 0.6667, 0.8333, 0.2199], ["Si", 0.5, 1.0, 0.2199], ["Si", 0.6667, 0.3333, 0.2199], ["Si", 0.8333, 0.6667, 0.2199], ["Si", 0.8333, 0.1667, 0.2199], ["C", 0.1667, 0.6667, 0.2336], ["C", 0.3333, 0.0, 0.2336], ["C", 0.1667, 0.1667, 0.2336], ["C", 0.3333, 0.5, 0.2336], ["C", 0.5, 0.8333, 0.2336], ["C", 0.5, 0.3333, 0.2336], ["C", 0.6667, 0.6667, 0.2336], ["C", 0.8333, 0.0, 0.2336], ["C", 0.6667, 0.1667, 0.2336], ["C", 0.8333, 0.5, 0.2336], ["C", 0.0, 0.8333, 0.2336], ["C", 0.0, 0.3333, 0.2336], ["H", 0.1667, 0.6667, 0.257], ["H", 0.3333, 0.0, 0.257], ["H", 0.1667, 0.1667, 0.257], ["H", 0.3333, 0.5, 0.257], ["H", 0.5, 0.8333, 0.257], ["H", 0.5, 0.3333, 0.257], ["H", 0.6667, 0.6667, 0.257], ["H", 0.8333, 0.0, 0.257], ["H", 0.6667, 0.1667, 0.257], ["H", 0.8333, 0.5, 0.257], ["H", 0.0, 0.8333, 0.257], ["H", 0.0, 0.3333, 0.257], ["O", 0.9851, 0.0476, 0.8617], ["Hf", 0.5177, 0.76, 0.8174], ["O", 0.027, 0.6962, 0.8625], ["O", 0.5013, 0.9978, 0.6311], ["Hf", 0.9822, 0.2017, 0.9353], ["O", 0.9813, 0.4764, 0.9648], ["O", 0.4971, 0.5074, 0.9652], ["Hf", 0.7468, 0.1755, 0.7137], ["O", 0.6148, 0.1506, 0.68], ["O", 0.3517, 0.3433, 0.6836], ["O", 0.2094, 0.5488, 0.6913], ["O", 0.0548, 0.1282, 0.6975], ["Al", 0.811, 0.935, 0.8492], ["O", 0.1632, 0.8325, 0.9624], ["Hf", 0.8579, 0.8337, 0.9354], ["O", 0.6249, 0.1763, 0.7548], ["O", 0.0604, 0.4187, 0.759], ["Hf", 0.4666, 0.5054, 0.7642], ["O", 0.637, 0.4955, 0.8587], ["O", 0.1565, 0.3384, 0.6369], ["O", 0.5222, 0.9497, 0.7986], ["O", 0.9991, 0.014, 0.9627], ["Hf", 0.8003, 0.5955, 0.7156], ["Hf", 0.4222, 0.8266, 0.8839], ["O", 0.5281, 0.0068, 0.9639], ["O", 0.096, 0.4689, 0.836], ["O", 0.2549, 0.9917, 0.8437], ["Hf", 0.1022, 0.8196, 0.7555], ["O", 0.6573, 0.3396, 0.634], ["O", 0.4807, 0.6498, 0.7367], ["O", 0.502, 0.6976, 0.679], ["Hf", 0.8235, 0.5786, 0.8805], ["O", 0.802, 0.2915, 0.7967], ["O", 0.3232, 0.6551, 0.9638], ["O", 0.8101, 0.7769, 0.6953], ["O", 0.3203, 0.9777, 0.7658], ["Hf", 0.1469, 0.686, 0.6606], ["O", 0.0581, 0.8998, 0.9087], ["O", 0.847, 0.0032, 0.9173], ["O", 0.3588, 0.7905, 0.8395], ["O", 0.6377, 0.4981, 0.7446], ["Al", 0.1157, 0.7836, 0.9265], ["O", 0.8895, 0.431, 0.8836], ["O", 0.3524, 0.8333, 0.6781], ["O", 0.5173, 0.7581, 0.9144], ["O", 0.671, 0.4168, 0.9124], ["O", 0.205, 0.7118, 0.735], ["Hf", 0.384, 0.7367, 0.7157], ["Hf", 0.6794, 0.6816, 0.66], ["O", 0.1076, 0.9805, 0.73], ["Hf", 0.7248, 0.0931, 0.7842], ["O", 0.4214, 0.4434, 0.9113], ["Hf", 0.0284, 0.4945, 0.7221], ["Hf", 0.0661, 0.9141, 0.8639], ["O", 0.9898, 0.0307, 0.6356], ["O", 0.3643, 0.1848, 0.6363], ["O", 0.098, 0.4112, 0.9135], ["O", 0.8555, 0.7936, 0.8426], ["Hf", 0.2524, 0.1978, 0.717], ["O", 0.6737, 0.3457, 0.9646], ["Hf", 0.3287, 0.4991, 0.6627], ["Al", 0.4529, 0.058, 0.7385], ["O", 0.9339, 0.5993, 0.7521], ["Hf", 0.1466, 0.5269, 0.7954], ["O", 0.1609, 0.8331, 0.6335], ["Hf", 0.5208, 0.277, 0.667], ["Hf", 0.5364, 0.6079, 0.8814], ["O", 0.4139, 0.1554, 0.7118], ["Hf", 0.8402, 0.4093, 0.9314], ["Hf", 0.7305, 0.4103, 0.7733], ["O", 0.1723, 0.3409, 0.9618], ["O", 0.4978, 0.5191, 0.6345], ["O", 0.7953, 0.5753, 0.8045], ["O", 0.8214, 0.1663, 0.6336], ["O", 0.9939, 0.6359, 0.6931], ["O", 0.6535, 0.4959, 0.6821], ["O", 0.8418, 0.1544, 0.9677], ["O", 0.6905, 0.8474, 0.9628], ["O", 0.3583, 0.1878, 0.9623], ["Hf", 0.3045, 0.5327, 0.9302], ["O", 0.7757, 0.0185, 0.6875], ["O", 0.4798, 0.5725, 0.8386], ["Hf", 0.6516, 0.9925, 0.9334], ["O", 0.5378, 0.3822, 0.7941], ["O", 0.7713, 0.9509, 0.8105], ["O", 0.1645, 0.7189, 0.7934], ["O", 0.3218, 0.5881, 0.8836], ["O", 0.8296, 0.6866, 0.9655], ["Hf", 0.3062, 0.9098, 0.8102], ["Hf", 0.9664, 0.1716, 0.6614], ["O", 0.7962, 0.3866, 0.724], ["O", 0.6248, 0.6715, 0.794], ["O", 0.8672, 0.7997, 0.7514], ["O", 0.9452, 0.3045, 0.6955], ["O", 0.229, 0.7502, 0.9036], ["O", 0.5244, 0.9521, 0.7224], ["O", 0.0135, 0.5223, 0.6345], ["O", 0.6564, 0.8394, 0.6346], ["O", 0.8213, 0.6818, 0.6332], ["O", 0.2966, 0.3254, 0.7498], ["Al", 0.6065, 0.5177, 0.8217], ["O", 0.6205, 0.8361, 0.8591], ["Hf", 0.5087, 0.3605, 0.9409], ["Hf", 0.1007, 0.5454, 0.8748], ["Hf", 0.8525, 0.7835, 0.797], ["O", 0.9446, 0.6288, 0.9206], ["O", 0.7422, 0.7045, 0.9002], ["O", 0.3084, 0.6482, 0.6339], ["O", 0.8172, 0.0687, 0.7464], ["Hf", 0.5633, 0.9387, 0.6648], ["O", 0.3543, 0.5935, 0.791], ["Hf", 0.898, 0.9582, 0.7208], ["O", 0.8084, 0.2137, 0.9203], ["O", 0.54, 0.0134, 0.901], ["O", 0.0686, 0.8877, 0.7947]]}, "structure_after_r2scan": {"lattice_angstrom": [[9.228, 5.328, 0.0], [-9.228, 5.328, 0.0], [0.0, 0.0, 45.807]], "sites_fractional": [["Si", 0.999, 0.5018, 0.599], ["Si", 0.1642, 0.8342, 0.5982], ["Si", 0.9962, 0.002, 0.5998], ["Si", 0.1613, 0.3307, 0.5991], ["Si", 0.3263, 0.6629, 0.5979], ["Si", 0.337, 0.1681, 0.6004], ["Si", 0.4982, 0.5006, 0.5974], ["Si", 0.6632, 0.8343, 0.5979], ["Si", 0.4968, 0.9988, 0.5963], ["Si", 0.6648, 0.3341, 0.5986], ["Si", 0.8318, 0.6682, 0.5978], ["Si", 0.8268, 0.1652, 0.5979], ["C", 0.1642, 0.6674, 0.5841], ["C", 0.3306, 0.0009, 0.5848], ["C", 0.167, 0.1668, 0.5865], ["C", 0.329, 0.4971, 0.5851], ["C", 0.4954, 0.8299, 0.5844], ["C", 0.4988, 0.3348, 0.5848], ["C", 0.664, 0.6676, 0.5844], ["C", 0.83, 0.9997, 0.5846], ["C", 0.6637, 0.1676, 0.5841], ["C", 0.8322, 0.5007, 0.5851], ["C", 0.9982, 0.8361, 0.5853], ["C", 0.997, 0.3328, 0.5853], ["Si", 0.1663, 0.6669, 0.5432], ["Si", 0.3325, 0.0004, 0.5435], ["Si", 0.167, 0.1666, 0.5442], ["Si", 0.3322, 0.4989, 0.5434], ["Si", 0.499, 0.8322, 0.5432], ["Si", 0.4996, 0.3333, 0.5435], ["Si", 0.6662, 0.6669, 0.5432], ["Si", 0.8327, 0.9997, 0.5434], ["Si", 0.6664, 0.1672, 0.5431], ["Si", 0.8333, 0.5, 0.5436], ["Si", 0.9998, 0.8342, 0.5437], ["Si", 0.9996, 0.3333, 0.5437], ["C", 0.1667, 0.5, 0.5297], ["C", 0.3333, 0.8333, 0.5297], ["C", 0.1667, 1.0, 0.5297], ["C", 0.3333, 0.3333, 0.5297], ["C", 0.5, 0.6667, 0.5297], ["C", 0.5, 0.1667, 0.5297], ["C", 0.6667, 0.5, 0.5297], ["C", 0.8333, 0.8333, 0.5297], ["C", 0.6667, 1.0, 0.5297], ["C", 0.8333, 0.3333, 0.5297], ["C", 0.0, 0.6667, 0.5297], ["C", 0.0, 0.1667, 0.5297], ["Si", 0.1667, 0.5, 0.4883], ["Si", 0.3333, 0.8333, 0.4883], ["Si", 0.1667, 1.0, 0.4883], ["Si", 0.3333, 0.3333, 0.4883], ["Si", 0.5, 0.6667, 0.4883], ["Si", 0.5, 0.1667, 0.4883], ["Si", 0.6667, 0.5, 0.4883], ["Si", 0.8333, 0.8333, 0.4883], ["Si", 0.6667, 1.0, 0.4883], ["Si", 0.8333, 0.3333, 0.4883], ["Si", 0.0, 0.6667, 0.4883], ["Si", 0.0, 0.1667, 0.4883], ["C", 0.1667, 0.6667, 0.4745], ["C", 0.3333, 0.0, 0.4745], ["C", 0.1667, 0.1667, 0.4745], ["C", 0.3333, 0.5, 0.4745], ["C", 0.5, 0.8333, 0.4745], ["C", 0.5, 0.3333, 0.4745], ["C", 0.6667, 0.6667, 0.4745], ["C", 0.8333, 0.0, 0.4745], ["C", 0.6667, 0.1667, 0.4745], ["C", 0.8333, 0.5, 0.4745], ["C", 0.0, 0.8333, 0.4745], ["C", 0.0, 0.3333, 0.4745], ["Si", 0.1667, 0.6667, 0.4333], ["Si", 0.3333, 0.0, 0.4333], ["Si", 0.1667, 0.1667, 0.4333], ["Si", 0.3333, 0.5, 0.4333], ["Si", 0.5, 0.8333, 0.4333], ["Si", 0.5, 0.3333, 0.4333], ["Si", 0.6667, 0.6667, 0.4333], ["Si", 0.8333, 0.0, 0.4333], ["Si", 0.6667, 0.1667, 0.4333], ["Si", 0.8333, 0.5, 0.4333], ["Si", 0.0, 0.8333, 0.4333], ["Si", 0.0, 0.3333, 0.4333], ["C", 1.0, 0.5, 0.4197], ["C", 0.1667, 0.8333, 0.4197], ["C", 0.0, 0.0, 0.4197], ["C", 0.1667, 0.3333, 0.4197], ["C", 0.3333, 0.6667, 0.4197], ["C", 0.3333, 0.1667, 0.4197], ["C", 0.5, 0.5, 0.4197], ["C", 0.6667, 0.8333, 0.4197], ["C", 0.5, 1.0, 0.4197], ["C", 0.6667, 0.3333, 0.4197], ["C", 0.8333, 0.6667, 0.4197], ["C", 0.8333, 0.1667, 0.4197], ["Si", 1.0, 0.5, 0.3784], ["Si", 0.1667, 0.8333, 0.3784], ["Si", 0.0, 0.0, 0.3784], ["Si", 0.1667, 0.3333, 0.3784], ["Si", 0.3333, 0.6667, 0.3784], ["Si", 0.3333, 0.1667, 0.3784], ["Si", 0.5, 0.5, 0.3784], ["Si", 0.6667, 0.8333, 0.3784], ["Si", 0.5, 1.0, 0.3784], ["Si", 0.6667, 0.3333, 0.3784], ["Si", 0.8333, 0.6667, 0.3784], ["Si", 0.8333, 0.1667, 0.3784], ["C", 0.1667, 0.6667, 0.3646], ["C", 0.3333, 0.0, 0.3646], ["C", 0.1667, 0.1667, 0.3646], ["C", 0.3333, 0.5, 0.3646], ["C", 0.5, 0.8333, 0.3646], ["C", 0.5, 0.3333, 0.3646], ["C", 0.6667, 0.6667, 0.3646], ["C", 0.8333, 0.0, 0.3646], ["C", 0.6667, 0.1667, 0.3646], ["C", 0.8333, 0.5, 0.3646], ["C", 0.0, 0.8333, 0.3646], ["C", 0.0, 0.3333, 0.3646], ["H", 0.1667, 0.6667, 0.3413], ["H", 0.3333, 0.0, 0.3413], ["H", 0.1667, 0.1667, 0.3413], ["H", 0.3333, 0.5, 0.3413], ["H", 0.5, 0.8333, 0.3413], ["H", 0.5, 0.3333, 0.3413], ["H", 0.6667, 0.6667, 0.3413], ["H", 0.8333, 0.0, 0.3413], ["H", 0.6667, 0.1667, 0.3413], ["H", 0.8333, 0.5, 0.3413], ["H", 0.0, 0.8333, 0.3413], ["H", 0.0, 0.3333, 0.3413], ["Si", 0.9992, 0.4959, 0.0002], ["Si", 0.1668, 0.8308, 0.9977], ["Si", 0.0026, 0.0015, 0.999], ["Si", 0.1701, 0.3337, 0.9993], ["Si", 0.3327, 0.6649, 0.9993], ["Si", 0.3375, 0.1662, 0.9984], ["Si", 0.501, 0.5019, 0.0012], ["Si", 0.6714, 0.8335, 0.9992], ["Si", 0.5052, 0.9994, 0.9991], ["Si", 0.671, 0.3347, 0.0015], ["Si", 0.8346, 0.6685, 0.0006], ["Si", 0.8368, 0.1637, 0.003], ["C", 0.1666, 0.6655, 0.0128], ["C", 0.3357, 0.9985, 0.0118], ["C", 0.1704, 0.167, 0.0123], ["C", 0.3337, 0.4996, 0.0137], ["C", 0.502, 0.8314, 0.0126], ["C", 0.5021, 0.3336, 0.0136], ["C", 0.6674, 0.6669, 0.0139], ["C", 0.8357, 0.9968, 0.0147], ["C", 0.6693, 0.1669, 0.0141], ["C", 0.8358, 0.5018, 0.014], ["C", 0.0034, 0.8353, 0.0129], ["C", 0.0041, 0.3325, 0.0142], ["Si", 0.1665, 0.6667, 0.0543], ["Si", 0.3334, 0.9995, 0.054], ["Si", 0.1672, 0.1665, 0.0543], ["Si", 0.3329, 0.4998, 0.0549], ["Si", 0.5003, 0.8327, 0.0543], ["Si", 0.5001, 0.3332, 0.0549], ["Si", 0.6666, 0.667, 0.055], ["Si", 0.8337, 0.9986, 0.0553], ["Si", 0.6666, 0.1665, 0.0552], ["Si", 0.8339, 0.5006, 0.0551], ["Si", 0.0009, 0.8341, 0.0544], ["Si", 0.0014, 0.3335, 0.0552], ["C", 0.1667, 0.5, 0.0686], ["C", 0.3333, 0.8333, 0.0686], ["C", 0.1667, 1.0, 0.0686], ["C", 0.3333, 0.3333, 0.0686], ["C", 0.5, 0.6667, 0.0686], ["C", 0.5, 0.1667, 0.0686], ["C", 0.6667, 0.5, 0.0686], ["C", 0.8333, 0.8333, 0.0686], ["C", 0.6667, 1.0, 0.0686], ["C", 0.8333, 0.3333, 0.0686], ["C", 0.0, 0.6667, 0.0686], ["C", 0.0, 0.1667, 0.0686], ["Si", 0.1667, 0.5, 0.1099], ["Si", 0.3333, 0.8333, 0.1099], ["Si", 0.1667, 1.0, 0.1099], ["Si", 0.3333, 0.3333, 0.1099], ["Si", 0.5, 0.6667, 0.1099], ["Si", 0.5, 0.1667, 0.1099], ["Si", 0.6667, 0.5, 0.1099], ["Si", 0.8333, 0.8333, 0.1099], ["Si", 0.6667, 1.0, 0.1099], ["Si", 0.8333, 0.3333, 0.1099], ["Si", 0.0, 0.6667, 0.1099], ["Si", 0.0, 0.1667, 0.1099], ["C", 0.1667, 0.6667, 0.1237], ["C", 0.3333, 0.0, 0.1237], ["C", 0.1667, 0.1667, 0.1237], ["C", 0.3333, 0.5, 0.1237], ["C", 0.5, 0.8333, 0.1237], ["C", 0.5, 0.3333, 0.1237], ["C", 0.6667, 0.6667, 0.1237], ["C", 0.8333, 0.0, 0.1237], ["C", 0.6667, 0.1667, 0.1237], ["C", 0.8333, 0.5, 0.1237], ["C", 0.0, 0.8333, 0.1237], ["C", 0.0, 0.3333, 0.1237], ["Si", 0.1667, 0.6667, 0.1649], ["Si", 0.3333, 0.0, 0.1649], ["Si", 0.1667, 0.1667, 0.1649], ["Si", 0.3333, 0.5, 0.1649], ["Si", 0.5, 0.8333, 0.1649], ["Si", 0.5, 0.3333, 0.1649], ["Si", 0.6667, 0.6667, 0.1649], ["Si", 0.8333, 0.0, 0.1649], ["Si", 0.6667, 0.1667, 0.1649], ["Si", 0.8333, 0.5, 0.1649], ["Si", 0.0, 0.8333, 0.1649], ["Si", 0.0, 0.3333, 0.1649], ["C", 1.0, 0.5, 0.1785], ["C", 0.1667, 0.8333, 0.1785], ["C", 0.0, 0.0, 0.1785], ["C", 0.1667, 0.3333, 0.1785], ["C", 0.3333, 0.6667, 0.1785], ["C", 0.3333, 0.1667, 0.1785], ["C", 0.5, 0.5, 0.1785], ["C", 0.6667, 0.8333, 0.1785], ["C", 0.5, 1.0, 0.1785], ["C", 0.6667, 0.3333, 0.1785], ["C", 0.8333, 0.6667, 0.1785], ["C", 0.8333, 0.1667, 0.1785], ["Si", 1.0, 0.5, 0.2199], ["Si", 0.1667, 0.8333, 0.2199], ["Si", 0.0, 0.0, 0.2199], ["Si", 0.1667, 0.3333, 0.2199], ["Si", 0.3333, 0.6667, 0.2199], ["Si", 0.3333, 0.1667, 0.2199], ["Si", 0.5, 0.5, 0.2199], ["Si", 0.6667, 0.8333, 0.2199], ["Si", 0.5, 1.0, 0.2199], ["Si", 0.6667, 0.3333, 0.2199], ["Si", 0.8333, 0.6667, 0.2199], ["Si", 0.8333, 0.1667, 0.2199], ["C", 0.1667, 0.6667, 0.2336], ["C", 0.3333, 0.0, 0.2336], ["C", 0.1667, 0.1667, 0.2336], ["C", 0.3333, 0.5, 0.2336], ["C", 0.5, 0.8333, 0.2336], ["C", 0.5, 0.3333, 0.2336], ["C", 0.6667, 0.6667, 0.2336], ["C", 0.8333, 0.0, 0.2336], ["C", 0.6667, 0.1667, 0.2336], ["C", 0.8333, 0.5, 0.2336], ["C", 0.0, 0.8333, 0.2336], ["C", 0.0, 0.3333, 0.2336], ["H", 0.1667, 0.6667, 0.257], ["H", 0.3333, 0.0, 0.257], ["H", 0.1667, 0.1667, 0.257], ["H", 0.3333, 0.5, 0.257], ["H", 0.5, 0.8333, 0.257], ["H", 0.5, 0.3333, 0.257], ["H", 0.6667, 0.6667, 0.257], ["H", 0.8333, 0.0, 0.257], ["H", 0.6667, 0.1667, 0.257], ["H", 0.8333, 0.5, 0.257], ["H", 0.0, 0.8333, 0.257], ["H", 0.0, 0.3333, 0.257], ["O", 0.9823, 0.0303, 0.8609], ["Hf", 0.5107, 0.7392, 0.8173], ["O", 0.0234, 0.6819, 0.8623], ["O", 0.4986, 0.9912, 0.6315], ["Hf", 0.9815, 0.1926, 0.9355], ["O", 0.9807, 0.4704, 0.9651], ["O", 0.4932, 0.5001, 0.9648], ["Hf", 0.7458, 0.1615, 0.7134], ["O", 0.6136, 0.1392, 0.6801], ["O", 0.3488, 0.3318, 0.6835], ["O", 0.2073, 0.5351, 0.691], ["O", 0.0513, 0.111, 0.6967], ["Al", 0.8085, 0.9178, 0.8481], ["O", 0.1609, 0.825, 0.9623], ["Hf", 0.8566, 0.8264, 0.9355], ["O", 0.6216, 0.1592, 0.7542], ["O", 0.0568, 0.4024, 0.7586], ["Hf", 0.461, 0.4831, 0.7644], ["O", 0.6347, 0.4801, 0.8587], ["O", 0.1545, 0.3298, 0.6367], ["O", 0.5182, 0.9293, 0.7979], ["O", 0.9987, 0.0094, 0.9626], ["Hf", 0.7972, 0.5815, 0.7156], ["Hf", 0.421, 0.8131, 0.884], ["O", 0.5283, 0.0023, 0.9639], ["O", 0.0939, 0.4548, 0.8365], ["O", 0.2527, 0.9743, 0.8436], ["Hf", 0.1003, 0.8018, 0.7551], ["O", 0.6568, 0.3325, 0.634], ["O", 0.4728, 0.6288, 0.7373], ["O", 0.5005, 0.6845, 0.6793], ["Hf", 0.8205, 0.5633, 0.8806], ["O", 0.7985, 0.2722, 0.7961], ["O", 0.3229, 0.6497, 0.9637], ["O", 0.8085, 0.7635, 0.6951], ["O", 0.3179, 0.9606, 0.7656], ["Hf", 0.1451, 0.6772, 0.6604], ["O", 0.0564, 0.8875, 0.9085], ["O", 0.8451, 0.9947, 0.9173], ["O", 0.3548, 0.7724, 0.8394], ["O", 0.6336, 0.479, 0.7444], ["Al", 0.1142, 0.7721, 0.9267], ["O", 0.8892, 0.4182, 0.8839], ["O", 0.3508, 0.8209, 0.6782], ["O", 0.5196, 0.7484, 0.9143], ["O", 0.6698, 0.4058, 0.9125], ["O", 0.2038, 0.6963, 0.7347], ["Hf", 0.3828, 0.7207, 0.7155], ["Hf", 0.6781, 0.6708, 0.6598], ["O", 0.1044, 0.9655, 0.7302], ["Hf", 0.7202, 0.0737, 0.7835], ["O", 0.4189, 0.4303, 0.9115], ["Hf", 0.0266, 0.4792, 0.7217], ["Hf", 0.0645, 0.8988, 0.8638], ["O", 0.9891, 0.0206, 0.6352], ["O", 0.3626, 0.178, 0.636], ["O", 0.0978, 0.4004, 0.9138], ["O", 0.8527, 0.7763, 0.8422], ["Hf", 0.2493, 0.1815, 0.7161], ["O", 0.6728, 0.3422, 0.9651], ["Hf", 0.3268, 0.4878, 0.6622], ["Al", 0.4494, 0.0407, 0.7382], ["O", 0.9304, 0.582, 0.7523], ["Hf", 0.1418, 0.5063, 0.7955], ["O", 0.1602, 0.8259, 0.6338], ["Hf", 0.5198, 0.2659, 0.6664], ["Hf", 0.5344, 0.5932, 0.8818], ["O", 0.4085, 0.137, 0.7115], ["Hf", 0.8388, 0.3997, 0.9322], ["Hf", 0.7272, 0.3936, 0.7733], ["O", 0.1713, 0.3351, 0.9622], ["O", 0.4965, 0.5109, 0.6344], ["O", 0.7913, 0.5572, 0.8043], ["O", 0.8216, 0.1594, 0.6336], ["O", 0.9929, 0.6248, 0.6938], ["O", 0.6508, 0.4837, 0.6821], ["O", 0.8426, 0.1512, 0.9677], ["O", 0.6902, 0.8422, 0.9629], ["O", 0.3566, 0.1822, 0.9626], ["Hf", 0.3044, 0.5208, 0.9315], ["O", 0.7729, 0.0056, 0.687], ["O", 0.4761, 0.5555, 0.8391], ["Hf", 0.6505, 0.9858, 0.9336], ["O", 0.5339, 0.3637, 0.7943], ["O", 0.7722, 0.9337, 0.8093], ["O", 0.1668, 0.7001, 0.7925], ["O", 0.3216, 0.5762, 0.8843], ["O", 0.8298, 0.6805, 0.9654], ["Hf", 0.3021, 0.8913, 0.8101], ["Hf", 0.9652, 0.1595, 0.6607], ["O", 0.7947, 0.372, 0.7237], ["O", 0.6202, 0.6515, 0.7942], ["O", 0.8639, 0.7819, 0.751], ["O", 0.9451, 0.2909, 0.6955], ["O", 0.2269, 0.7386, 0.9034], ["O", 0.5224, 0.935, 0.7224], ["O", 0.0125, 0.5148, 0.6344], ["O", 0.6545, 0.8303, 0.6346], ["O", 0.8207, 0.6745, 0.6332], ["O", 0.2928, 0.3036, 0.7497], ["Al", 0.6014, 0.4994, 0.8219], ["O", 0.6182, 0.8208, 0.8581], ["Hf", 0.508, 0.3518, 0.9413], ["Hf", 0.0995, 0.5325, 0.8753], ["Hf", 0.8479, 0.7652, 0.7967], ["O", 0.9447, 0.6163, 0.9204], ["O", 0.7416, 0.6921, 0.9003], ["O", 0.3075, 0.6405, 0.634], ["O", 0.8144, 0.0518, 0.7459], ["Hf", 0.5601, 0.927, 0.6643], ["O", 0.3473, 0.5657, 0.7916], ["Hf", 0.8968, 0.943, 0.7205], ["O", 0.8062, 0.2041, 0.9204], ["O", 0.5349, 0.0003, 0.901], ["O", 0.0646, 0.863, 0.7946]]}, "definitions": "The barrier for holes is the channel's valence edge less the insulator's, and that for electrons is the insulator's conduction edge less the channel's. By our own rule, the glass's valence edge passes over one filled level for every 20 anions, which in oxides usually puts it 0.2 to 0.7 eV under the highest, and with nitrogen can put it further. Its conduction edge passes over up to as many empty levels that are spread over fewer than ten atoms.", "run_times": ["r²SCAN and HSE06 on the channel's crystal (8 atoms): 8 s on 16 vCPUs (Intel Xeon).", "melt, quench and vibrations of the glass with PET-MAD, 6 runs (103 atoms): 2,058 to 2,235 s each on 4 vCPUs (AMD EPYC).", "r²SCAN relaxation of the glass in the DFT code, 6 runs (103 atoms): 117 to 565 s each on 16 vCPUs (AMD EPYC, Intel Xeon).", "levels of the glass in the DFT code, once with HSE06 and twice with dielectric-dependent PBE0, 6 runs (103 atoms): 446 to 1,844 s each on 16 vCPUs (AMD EPYC, Intel Xeon).", "melt and quench of the insulator on the channel with PET-MAD, 10 runs (283 atoms): 1,104 to 4,761 s each on 16 vCPUs (AMD EPYC, Intel Xeon).", "r²SCAN relaxation of the stack in the DFT code, 10 runs (379 atoms): 245 to 524 s each on 16 vCPUs (AMD EPYC, Intel Xeon)."]}